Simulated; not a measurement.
{"formula": "MnPt4Cu3", "space_group": "I4/mmm", "property": "magnetic moments under pressure", "method": {"name": "r²SCAN, from cells of slightly less and more volume with the shape and atoms relaxed, at 0 K", "program": "dft", "known_error": "In our tests of r²SCAN on three strongly magnetic metals, the net moment's fall with pressure was within 12% of the measured one in two of them, but three times too small in YFe₂, and in 29 crystals whose d ln m/d ln V was 1 or more, another meta-GGA found no magnetic order in half, and typically differed by a factor of two in the rest."}, "notes": ["The values leave out spin–orbit coupling.", "The remaining notes are on the crystal's structure and ground state.", "r²SCAN can give a metal moments that are too large, or that the real one lacks, and can choose the wrong order."], "values": {"log_moment_slope_with_log_volume": 0.48, "hydrostatic_bulk_modulus_GPa": 202}, "structure": {"cell": {"a": 3.916, "c": 14.359}, "sites": [["Mn", "2a", 0, 0, 0], ["Pt", "8g", 0, 0.5, 0.1262], ["Cu", "2b", 0, 0, 0.5], ["Cu", "4e", 0, 0, 0.2506]], "relaxed_in": "r²SCAN", "starting_structure": "a calculated one from the Alexandria database"}, "ground_state": {"method": "r²SCAN", "program": "dft", "energy_above_hull_meV_per_atom": 7, "magnetic_order": "antiferromagnetic"}, "notes_on_the_results": {"notes": ["With 2% less and more volume (steps of 0.02 in ln V), and the shape and atoms relaxed, in the same magnetic order, the pressure changes by +4.26 and −3.83 GPa, which is a bulk modulus of 202 GPa. Each 1% of volume changes a by 0.27% and c by 0.45%.", "The integral of the spin density's size, which is 0.58 μB per atom, changes by −0.98% when squeezed and by +0.92% when stretched, so d ln m/d ln V is 0.48."]}, "run_times": {"this_property": ["r²SCAN relaxation in a fixed cell, 7 runs (16 atoms, 480 k-points, spin-polarised): from 59 s (1 step) to 85 s (3 steps) on 16 vCPUs (AMD EPYC), summing to 8.5 min."]}}